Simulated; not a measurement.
{"formula": "Cu2FeSnSe4", "space_group": "I-42m", "property": "surface energy and band edges", "of": {"face": "(1 1 0)", "terminations": ["half a plane of Se, with 2 Cu at 0.10 Å beneath it as cut", "half a plane of Se, with FeSnSe2 at 1.93 Å beneath it as cut"]}, "method": {"name": "r²SCAN on a slab, with HSE06 for the band edges that are marked so", "program": "dft", "known_error": "Magnets with a gap are untested, and on ten faces of other crystals ionisation energies were on average 0.8 eV too low in r²SCAN and 0.4 eV off in HSE06, and up to 1.7 and 1.1 too low."}, "notes": ["The slab was started in the crystal's magnetic order, and no other was tried at the face.", "The band edges given are the crystal's own.", "The surface stress is rough: in our test on one face of a metal, it went from 0.8 to 1.9 N/m with the mesh and the thickness.", "The moments are sizes, for each element's outermost atoms, however deep those lie. Each is within a sphere whose radius is about 0.4 of its atom's shortest bond, so a change in that bond at the face changes the value by that alone.", "The cut leaves half of one plane on each side, and a face that ends in a whole plane can have very different values.", "The cut breaks 6.6 Cu–Se (2.41 Å), 3.3 Sn–Se (2.60 Å) and 1.1 Fe–Se (2.44 Å) bonds per nm², for the two new faces together.", "The slab's two sides differ, so its energy and stress are their means, and any pair of numbers is in the order of the terminations.", "The slab's atoms weren't shaken in DFT, so any distortion that orders the orbitals at the face may have been missed. In our tests with a U on six faces whose ions have a choice of orbitals, shaking lowered two surface energies, by 12 and 23%.", "The slab is bare and stoichiometric. A learned potential (PET-OMat) chose its cut and starting positions, from which r²SCAN relaxed it, with its middle held. A reconstruction may have been missed.", "The values leave out spin–orbit coupling.", "The remaining notes are on the crystal's structure and ground state.", "r²SCAN can choose the wrong magnetic order, or give one to a crystal that really has none."], "caution": "Some of these results are doubtful; see the notes after them.", "structure": {"cell": {"a": 5.731, "c": 11.198}, "sites": [["Cu", "4d", 0, 0.5, 0.25], ["Fe", "2a", 0, 0, 0], ["Sn", "2b", 0, 0, 0.5], ["Se", "8i", 0.238, 0.238, 0.1334]], "relaxed_in": "r²SCAN", "starting_structure": "a calculated one from the Materials Project", "slab": {"atoms": 96, "thickness_A": 24.3, "surface_cell": {"a": 6.91, "b": 13.39, "gamma": 78.8}}}, "values": {"mean_surface_energy_J_per_m2": 0.5, "ionisation_energy_eV": [5.35, 5.3], "electron_affinity_eV": [5.04, 4.99], "ionisation_energy_hse06_eV": [5.79, 5.57], "electron_affinity_hse06_eV": [4.75, 4.54], "work_function_eV": [5.29, 5.24], "mean_tensile_surface_stress_averaged_over_directions_N_per_m": 0.8, "outer_atoms_move_out_from_slab_middle_A": [{"Se": -0.03}, {"Se": -0.67}], "moment_within_spheres_of_topmost_atoms_μB": [{"Fe": 3.46}, {"Fe": 3.45}], "their_moment_within_spheres_in_the_crystal_μB": [{"Fe": 3.29}, {"Fe": 3.29}]}, "ground_state": {"method": "r²SCAN", "program": "dft", "energy_above_hull_meV_per_atom": 28, "magnetic_order": "antiferromagnetic"}, "notes_on_the_results": {"notes": ["Relaxing forms new Cu–Cu bonds of 2.66 Å.", "It moves Cu atoms by up to 1.7 Å, so the values are of a face that has rearranged, and may no longer end as it was cut.", "The slab has no gap. That may be because its faces have states of their own or charge passes between them, but also because its d or f electrons have filled other orbitals than in the crystal, so all its values are doubtful.", "HSE06 was run on a mesh that is coarse for a slab with no gap, so its band edges are less sure.", "Another cut of this face gives 0.43 J/m², as the mean of its two sides.", "The remaining notes are on the crystal's structure and ground state.", "Without a U, the gap in r²SCAN of a compound with moments on an open d shell can be several times too narrow."]}, "run_times": {"this_property": ["The learned potential PET-OMat, first guess at the structure, which DFT may not use (16 atoms): 9 s on 4 vCPUs (AMD EPYC).", "The learned potential PET-OMat, screening and relaxations of candidate slabs, 4 runs (at most 96 atoms): from 59 s (1 face) to 6.3 min (13 faces) on 16 vCPUs, summing to 11 min.", "r²SCAN relaxation in a fixed cell, 14 runs (spin-polarised, cell with vacuum): from 71 s (32 atoms, 9 k-points, 5 steps) to 14 min (64 atoms, 8 k-points, 17 steps) on 16 vCPUs (AMD EPYC), summing to 89 min.", "r²SCAN relaxation in a fixed cell (96 atoms, 18 k-points, spin-polarised, cell with vacuum, 8 steps): 15 min on 32 vCPUs (AMD EPYC).", "r²SCAN single point, 34 runs (spin-polarised): from 28 s (32 atoms, 4 k-points, cell with vacuum) to 15 min (96 atoms, 15 k-points, cell with vacuum) on 16 vCPUs (AMD EPYC), summing to 2.5 h.", "r²SCAN single point, 2 runs (96 atoms, 40 k-points, spin-polarised, cell with vacuum): 15 to 27 min each on 32 vCPUs.", "r²SCAN single point with band energies, 3 runs (spin-polarised, cell with vacuum): from 3.1 min (48 atoms, 16 k-points, bands at 20 k-points) to 20 min (128 atoms, 9 k-points, bands at 14 k-points) on 16 vCPUs (AMD EPYC), summing to 30 min.", "r²SCAN single point with band energies, 2 runs (16 atoms, bands at 1 k-point, spin-polarised): 32 s (3×3×3 k-mesh) and 61 s (64 k-points) on 4 vCPUs (AMD EPYC).", "HSE06 single point with band energies (16 atoms, 3×3×3 k-mesh, bands at 5 k-points, spin-polarised): 1.8 min on 16 vCPUs (AMD EPYC).", "HSE06 single point, 4 runs (spin-polarised, cell with vacuum): from 3.1 min (32 atoms, 4 k-points) to 18 min (48 atoms, 6 k-points) on 16 vCPUs (AMD EPYC), summing to 46 min.", "HSE06 single point (64 atoms, 6 k-points, spin-polarised, cell with vacuum): 9.7 min on 32 vCPUs (AMD EPYC).", "Together these used 123 vCPU-hours.", "These runs were for 7 cuts of its faces together."]}}